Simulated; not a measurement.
{"formula": "NaV3O7", "space_group": "C2", "property": "relaxed structure and formation energy", "method": {"name": "r²SCAN+U (U = 1 eV on V)", "program": "dft", "known_error": "On oxides and halides with a U in our tests, it missed measured formation enthalpies by 0.03 eV per atom and volumes by 1% on average. Its competing phases and elements may have used any of our builds. Put on one zero, their energies agreed within 0.13 meV per atom in nine of ten, but about one magnetic run in fifty ended in another state."}, "notes": ["A learned potential took the relaxation's first steps, and DFT finished it. No distortion of lower symmetry was looked for, except any that an order of spins or orbitals brings, so the crystal may be unstable against one.", "The hull is built from a list of measured and predicted phases of these elements, in the same method. Most of those were relaxed by a learned potential and then loosely by DFT, which in a few left the potential's cell as it was.", "The energies of the metals with a U, and of O₂, F₂ and Cl₂, each have a shift that is fitted to measured formation enthalpies.", "A label such as V1 counts that element's sites, in the structure's order.", "The formation energy is relative to bcc Na, V's fitted energy and O₂'s fitted energy.", "Our list of phases has no other structure of this formula, so none was compared.", "In our tests on oxides, the gap in r²SCAN with a U missed measured ones by 0.5 eV on average, and was about as often too wide as too narrow.", "r²SCAN+U can choose the wrong magnetic order, or give one to a crystal that really has none."], "caution": "Some of these results are doubtful; see the notes after them.", "values": {"formation_energy_eV_per_atom": -2.428, "energy_above_hull_meV_per_atom": 9, "band_gap_eV": 0.94, "gap_is_direct": false, "least_direct_gap_eV": 1.13, "density_g_per_cm3": 3.44, "volume_Å3_per_atom": 12.64, "magnetic_order": "ferromagnetic", "kind_of_order_is_decided_in_this_method": true, "net_moment_μB_per_formula_unit": 2.0, "dimensions_of_bonding": 3, "is_polar": true, "nearest_neighbours_Å": {"V–O": 1.68, "Na–O": 2.27}, "neighbours": {"Na": "8 O (4 at 2.27 to 2.31 and 4 at 2.82 to 3.07 Å) [2 more O at 3.61 Å]", "V1": "6 O (2 at 1.98, 2 at 2.00 and 2 at 2.01 Å) [VO₆ octahedron, angles 85 to 99°]", "V2": "4 O (1 at 1.68, 2 at 1.70 and 1 at 1.79 Å) [VO₄ tetrahedron, angles 105 to 112°]", "O1": "2 V at 1.79 Å (131° apart) and 2 Na at 2.82 Å", "O2 and O4": "2 V (1 at 1.70 and 1 at 1.98 to 2.01 Å) (129 to 137° apart) and 1 Na at 2.27 to 2.31 Å", "O3": "2 V at 1.68 and 2.00 Å (161° apart) and 1 Na at 3.07 Å"}, "shortest_distances_of_other_pairs_Å": {"Na–V": 3.14, "V–V": 3.26}, "lowest_mixture_of_other_formulas": [{"formula": "NaV2O5", "space_group": "C2/c", "share_of_atoms": 0.727, "formation_energy_eV_per_atom": -2.427}, {"formula": "VO2", "space_group": "P2_1/c", "share_of_atoms": 0.273, "formation_energy_eV_per_atom": -2.465, "structure_is_from": "our own calculations"}], "energy_above_that_mixture_meV_per_atom": 9}, "structure": {"cell": {"a": 7.155, "b": 8.337, "c": 4.782, "beta": 102.83}, "sites": [["Na", "2a", 0, 0, 0], ["V", "2a", 0, 0.6146, 0], ["V", "4c", 0.2089, 0.2675, 0.4163], ["O", "2b", 0, 0.1784, 0.5], ["O", "4c", 0.1216, 0.7867, 0.2746], ["O", "4c", 0.1474, 0.4449, 0.2537], ["O", "4c", 0.2197, 0.6376, 0.8127]], "relaxed_in": "r²SCAN+U (U = 1 eV on V)", "before_relaxation": {"source": "a calculated one from the Open Quantum Materials Database", "space_group": "C2", "cell": {"a": 7.029, "b": 8.481, "c": 4.783, "beta": 102.43}, "sites": [["Na", "2a", 0, 0, 0], ["V", "2a", 0, 0.6153, 0], ["V", "4c", 0.2145, 0.2726, 0.4139], ["O", "2b", 0, 0.1882, 0.5], ["O", "4c", 0.1133, 0.7905, 0.2736], ["O", "4c", 0.1616, 0.4497, 0.25], ["O", "4c", 0.2235, 0.6332, 0.813]]}}, "notes_on_the_results": {"notes": ["Through its 8 O, Na shares edges with 5 V, and corners with 2 Na and 6 V. Through its 6 O, V1 shares edges with 3 Na, and corners with 6 V (V–O–V 129 to 161°). Through its 4 O, V2 shares an edge with 1 Na, and corners with 3 Na and 4 V (V–O–V 129 to 161°).", "The relaxed crystal is itself among the listed phases, one from OQMD.", "Occupations of the d shells' natural orbitals, out of 1 for each spin, with U = 1 eV on V: V1, majority 0.95, 0.93, 0.25, 0.24, 0.14 and minority 0.21 × 2, 0.10, 0.08 × 2; V2, majority 0.37, 0.36, 0.34, 0.31 × 2 and minority 0.35, 0.33, 0.31, 0.28, 0.26.", "The electrons with a U may settle in several states, and this is the lowest that a search found in this cell.", "The band gap is indirect, from the zone-boundary point k = (0, 1, 0) to a point near k = (0.06, 0, 0.13). Both edges of the gap belong to the majority spin. The least direct gap within one spin lies at Γ. Here k is in the reciprocal axes of the conventional cell."]}, "run_times": {"relaxation_and_ground_state": ["The learned potential PET-OMat, first guess at the structure, which DFT may not use (11 atoms): 8 s on 4 vCPUs (AMD EPYC).", "r²SCAN+U single point, 7 runs (spin-polarised): from 5 s (11 atoms, 60 k-points) to 96 s (44 atoms, 96 k-points) on 16 vCPUs (AMD EPYC), summing to 3.1 min.", "r²SCAN+U single point, 14 runs: from 7 s (11 atoms, 40 k-points, spin-polarised, light settings) to 1.7 min (11 atoms, 320 k-points, spin-polarised) on 4 vCPUs, summing to 6.4 min.", "r²SCAN+U single point (44 atoms, 32 k-points, spin-polarised, light settings): 4 s on one H100 GPU.", "r²SCAN+U search for the lowest filling of the orbitals, 2 runs (11 atoms, 3×3×3 k-mesh, spin-polarised, light settings): 8 to 30 s each on 4 vCPUs.", "r²SCAN+U relaxation (11 atoms, 147 k-points, spin-polarised, 7 steps): 18 s on 16 vCPUs (AMD EPYC).", "r²SCAN+U relaxation, 2 runs (11 atoms): 19 s (288 k-points, 3 steps) and 2.0 min (144 k-points, 7 steps) on 4 vCPUs (AMD EPYC).", "r²SCAN+U single point with band energies, 2 runs (11 atoms, 384 k-points, spin-polarised): 9 s (bands at 11 k-points) and 24 s (bands at 266 k-points) on 16 vCPUs (AMD EPYC).", "r²SCAN+U single point with band energies (11 atoms, 384 k-points, bands at 38 k-points, spin-polarised): 73 s on 4 vCPUs (Intel Xeon Platinum 8488C).", "Together these used 1.8 vCPU-hours and 4 s of an H100."]}}